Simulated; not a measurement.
{"formula": "K3CrPu3S8", "space_group": "R-3m", "property": "relaxed structure and formation energy", "method": {"name": "r²SCAN+rVV10", "program": "dft", "known_error": "On compounds of Pa to Cm in our tests, with or without rVV10, it missed over 50 measured formation enthalpies by 0.07 to 0.08 eV per atom and 147 volumes by 2.2% on average."}, "notes": ["A learned potential took the relaxation's first steps, and DFT finished it. No distortion of lower symmetry was looked for, except any that an order of spins or orbitals brings, so the crystal may be unstable against one.", "The values with spin–orbit coupling rest on a further run, with no atom moved and the spins started along c. All the others leave it out. With Pa to Cm we haven't tested the coupling's effect on the formation energy against measurement, and it can differ much between functionals and between programs.", "The hull is built from a list of measured and predicted phases of these elements, in the same method. Most of those were relaxed by a learned potential and then loosely by DFT, which in a few left the potential's cell as it was.", "In our tests the cohesive energies of 22 transition metals missed by 0.4 eV per atom on average, and a compound carries its elements' errors in proportion.", "In our tests the cohesive energies of Th to Cm missed by up to 1 eV per atom.", "The density takes Pu's mass number as 244.", "The states at the Fermi level are averaged over about 0.1 eV.", "A label such as S1 counts that element's sites, in the structure's order.", "Our list of phases has no other structure of this formula, so none was compared.", "A partly filled 5f shell has several states in r²SCAN, and a calculation can end in one that is up to 0.1 eV per atom above the lowest, with another gap and another ranking of the magnetic orders.", "The moments on plutonium are the spins alone, without the orbital moment, which opposes the spin and is usually as large or larger. The real moments on plutonium, and their order, may be quite different, or they may vanish. With five 5f electrons plutonium's real moment is about 1 μB at most, and with six it is zero, so a larger spin here doesn't mean a larger real moment.", "Plutonium has no stable isotope, so this crystal is radioactive.", "Without a U, r²SCAN+rVV10 can turn an insulating sulfide or selenide with moments into a metal, as r²SCAN did GaV₄S₈ in our tests, though most such metals had no gap in HSE06 either.", "r²SCAN+rVV10 can give a metal moments that are too large, or that the real one lacks, and can choose the wrong order."], "caution": "Some of these results are doubtful; see the notes after them.", "structure": {"cell": {"a": 7.923, "c": 22.052}, "sites": [["K", "9d", 0.5, 0, 0.5], ["Cr", "3a", 0, 0, 0], ["Pu", "9e", 0.5, 0, 0], ["S", "6c", 0, 0, 0.2637], ["S", "18h", 0.1526, 0.8474, 0.0621]], "relaxed_in": "r²SCAN+rVV10", "before_relaxation": {"source": "a calculated one from the Alexandria database", "space_group": "R-3m", "cell": {"a": 7.906, "c": 22.36}, "sites": [["K", "9d", 0.5, 0, 0.5], ["Cr", "3a", 0, 0, 0], ["Pu", "9e", 0.5, 0, 0], ["S", "6c", 0, 0, 0.266], ["S", "18h", 0.1542, 0.8458, 0.0611]]}}, "values": {"formation_energy_eV_per_atom": -1.734, "energy_above_hull_meV_per_atom": 38, "cohesive_energy_eV_per_atom": 4.55, "band_gap_eV": 0.0, "states_at_fermi_level_per_eV_per_atom": 0.51, "unenhanced_sommerfeld_coefficient_mJ_per_K2_per_mol_of_atoms": 1.2, "density_g_per_cm3": 4.81, "volume_Å3_per_atom": 26.64, "magnetic_order": "ferromagnetic", "kind_of_order_is_decided_in_this_method": false, "net_moment_μB_per_formula_unit": 17.0, "formation_energy_with_spin_orbit_eV_per_atom": -1.732, "band_gap_with_spin_orbit_eV": 0.0, "states_at_fermi_level_with_spin_orbit_per_eV_per_atom": 0.61, "dimensions_of_bonding": 3, "is_polar": false, "nearest_neighbours_Å": {"Cr–S": 2.5, "Pu–S": 2.75, "K–S": 3.13}, "neighbours": {"K": "6 S (2 at 3.13 and 4 at 3.19 Å)", "Cr": "6 S at 2.50 Å [CrS₆ octahedron]", "Pu": "6 S at 2.75 Å [PuS₆ octahedron, angles 77 to 103°]", "S1": "3 Pu at 2.75 Å and 3 K at 3.13 Å", "S2": "1 Cr at 2.50 Å, 2 Pu at 2.75 Å and 2 K at 3.19 Å"}, "shortest_distances_of_other_pairs_Å": {"K–K": 3.96, "Cr–Pu": 3.96, "Pu–Pu": 3.96}, "lowest_mixture_of_other_formulas": [{"formula": "KPuS2", "space_group": "R-3m", "share_of_atoms": 0.658, "formation_energy_eV_per_atom": -1.972, "structure_is_by_analogy": true}, {"formula": "KCr3S5", "space_group": "C2/m", "share_of_atoms": 0.2, "formation_energy_eV_per_atom": -1.195, "structure_is_from": "the Materials Project"}, {"formula": "KPu2S6", "space_group": "Immm", "share_of_atoms": 0.12, "formation_energy_eV_per_atom": -1.563, "structure_is_by_analogy": true}, {"formula": "Pu2S3", "space_group": "Pnma", "share_of_atoms": 0.022, "formation_energy_eV_per_atom": -2.157, "structure_is_by_analogy": true}], "energy_above_that_mixture_meV_per_atom": 38}, "notes_on_the_results": {"notes": ["Through its 6 S, Cr shares edges with 6 Pu. Through its 6 S, Pu shares edges with 2 Cr and 4 Pu. That count leaves out K.", "The formation energy is relative to bcc K, antiferromagnetic bcc Cr, distorted δ-Pu (not its usual form, antiferromagnetic in r²SCAN+rVV10, unlike the real metal) and orthorhombic S₈.", "The magnetic order is undecided, since the lowest states are too close to rank with confidence.", "The Cr ions lie on a symmetry axis and, by a rough count from the net moment, may have their d level partly filled, and no run started from a Jahn–Teller distortion that alternates from ion to ion. So r²SCAN+rVV10 could have missed a gap that needs such a distortion, or an order of the orbitals or charges.", "Any gap is under 0.05 eV. Its Fermi level lies about 0.3 eV above a gap of about 0.3 eV, with 2 electrons between them for every 15 atoms, and less than 0.1 eV below a gap of about 0.4 eV, with 1 hole between them for every 15 atoms. r²SCAN puts the filled 5f levels of plutonium too high and the empty ones too low, which can close a gap, and then makes its magnetic order unreliable."]}, "run_times": {"relaxation_and_ground_state": ["The learned potential PET-OMat, first guess at the structure, which DFT may not use (15 atoms): 5 s on 4 vCPUs (AMD EPYC).", "r²SCAN+rVV10 single point (15 atoms, 25 k-points, spin-polarised): 1.8 min on 4 vCPUs (Intel Xeon).", "r²SCAN+rVV10 single point, 15 runs (spin-polarised): from 35 s (15 atoms, 108 k-points, light settings) to 8.6 min (60 atoms, 64 k-points, light settings) on 16 vCPUs, summing to 33 min.", "r²SCAN+rVV10 relaxation (15 atoms, 100 k-points, spin-polarised, 6 steps): 3.7 min on 16 vCPUs (Intel Xeon).", "r²SCAN+rVV10 single point with band energies, 2 runs (15 atoms, 400 k-points, spin-polarised): 2.0 min (bands at 7 k-points) and 4.2 min (bands at 90 k-points) on 16 vCPUs (Intel Xeon).", "r²SCAN+rVV10 single point with density of states (15 atoms, 4×4×4 k-mesh, 8×8×8 k-mesh for the density of states, spin-polarised): 58 s on 16 vCPUs (Intel Xeon).", "r²SCAN+rVV10+SOC single point with density of states (15 atoms, 4×4×4 k-mesh, 8×8×8 k-mesh for the density of states): 13 min on 16 vCPUs (Intel Xeon).", "Together these used 15 vCPU-hours."]}}